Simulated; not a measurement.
{"formula": "VMnIr2", "space_group": "P4/mmm", "property": "magnetic moments under pressure", "method": {"name": "r²SCAN, from cells of slightly less and more volume with the shape and atoms relaxed, at 0 K", "program": "dft", "known_error": "In our tests of r²SCAN on three strongly magnetic metals, the net moment's fall with pressure was within 12% of the measured one in two of them, but three times too small in YFe₂, and in 29 crystals whose d ln m/d ln V was 1 or more, another meta-GGA found no magnetic order in half, and typically differed by a factor of two in the rest."}, "notes": ["r²SCAN can give V, Cr or Mn moments that are too large, or that the real metal lacks, and may then make it far too soft. In one test, on ten metals in which a third or more of the atoms were of those elements and had at least 1 μB, three bulk moduli were 24 to 43% below the measured ones, and the rest within 18%.", "The values leave out spin–orbit coupling.", "The remaining notes are on the crystal's structure and ground state.", "r²SCAN can give a metal moments that are too large, or that the real one lacks, and can choose the wrong order."], "values": {"log_moment_slope_with_log_volume": 1.78, "hydrostatic_bulk_modulus_GPa": 238}, "structure": {"cell": {"a": 3.866, "c": 3.635}, "sites": [["V", "1a", 0, 0, 0], ["Mn", "1c", 0.5, 0.5, 0], ["Ir", "2e", 0, 0.5, 0.5]], "relaxed_in": "r²SCAN", "starting_structure": "a calculated one from the Open Quantum Materials Database"}, "ground_state": {"method": "r²SCAN", "program": "dft", "energy_above_hull_meV_per_atom": 40, "magnetic_order": "ferrimagnetic"}, "notes_on_the_results": {"notes": ["With 2% less and more volume (steps of 0.02 in ln V), and the shape and atoms relaxed, in the same magnetic order, the pressure changes by +4.99 and −4.51 GPa, which is a bulk modulus of 238 GPa. Each 1% of volume changes a by 0.36% and c by 0.27%.", "The integral of the spin density's size, which is 1.23 μB per atom, changes by −3.59% when squeezed and by +3.52% when stretched, so d ln m/d ln V is 1.78. The net moment changes by −0.033 and +0.033 μB per formula unit."]}, "run_times": {"this_property": ["r²SCAN relaxation in a fixed cell, 5 runs (4 atoms, 3,744 k-points, spin-polarised, 1 step): 7 to 15 s each on 16 vCPUs (AMD EPYC), summing to 59 s."]}}